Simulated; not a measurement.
{"formula": "CaAl2", "space_group": "Fd-3m", "property": "surface energy and work function", "of": {"face": "(1 1 0)", "terminations": ["CaAl, with Al at 1.41 Å beneath it as cut", "Al, with CaAl at 1.41 Å beneath it as cut"]}, "method": {"name": "r²SCAN on a slab", "program": "dft", "known_error": "In our r²SCAN tests, work functions were 0.2 eV too low on average and up to 0.7 (37 faces of 16 crystals), and five elements' mean surface energies within 21% of measurement; compounds' are untested."}, "notes": ["The surface stress is rough: in our test on one face of a metal, it went from 0.8 to 1.9 N/m with the mesh and the thickness.", "The cut breaks 31.1 Ca–Al (3.31 Å), 13.3 Al–Al (2.82 Å) and 4.4 Ca–Ca (3.46 Å) bonds per nm², for the two new faces together.", "The slab's two sides differ, so its energy and stress are their means, and any pair of numbers is in the order of the terminations.", "The slab is bare and stoichiometric. A learned potential (PET-OMat) chose its cut and starting positions, from which r²SCAN relaxed it, with its middle held. A reconstruction may have been missed, and no other thickness was tried."], "caution": "The crystal's structure or ground state is in some doubt; see the notes after the results.", "structure": {"origin_choice": 2, "cell": {"a": 7.983}, "sites": [["Ca", "8a", 0.125, 0.125, 0.125], ["Al", "16d", 0.5, 0.5, 0.5]], "relaxed_in": "r²SCAN", "starting_structure": "a measured one from the Crystallography Open Database", "slab": {"atoms": 30, "thickness_A": 14.1, "surface_cell": {"a": 5.64, "b": 7.98, "gamma": 90.0}}}, "values": {"mean_surface_energy_J_per_m2": 1.12, "work_function_eV": [3.14, 4.27], "mean_tensile_surface_stress_averaged_over_directions_N_per_m": 0.4, "outer_atoms_move_out_from_slab_middle_A": [{"Ca": -0.01, "Al": -0.1}, {"Al": -0.19}]}, "ground_state": {"method": "r²SCAN", "program": "dft", "energy_above_hull_meV_per_atom": 0, "magnetic_order": "none"}, "notes_on_the_results": {"notes": ["Another cut of this face gives 1.06 J/m².", "The remaining notes are on the crystal's structure and ground state.", "Learned potentials relaxed some other structures of this formula and put them higher, and DFT didn't calculate them, so one may still be lower."]}, "run_times": {"this_property": ["The learned potential PET-OMat, first guess at the structure, which DFT may not use (6 atoms): 14 s on 4 vCPUs (Intel Xeon).", "The learned potential PET-OMat, screening and relaxations of candidate slabs, 4 runs (at most 112 atoms): from 33 s (1 face) to 76 s (7 faces) on 16 vCPUs, summing to 3.2 min.", "r²SCAN relaxation in a fixed cell, 7 runs (cell with vacuum): from 10 s (18 atoms, 49 k-points, 4 steps) to 53 s (36 atoms, 28 k-points, 5 steps) on 16 vCPUs (AMD EPYC), summing to 3.5 min.", "r²SCAN single point, 9 runs: from 9 s (18 atoms, 100 k-points, cell with vacuum) to 47 s (36 atoms, 60 k-points, cell with vacuum) on 16 vCPUs (AMD EPYC), summing to 4.5 min.", "r²SCAN single point, 3 runs (6 atoms): from 28 s (1,500 k-points) to 47 s (1,610 k-points) on 4 vCPUs (AMD EPYC), summing to 1.7 min.", "Together these used 3.1 vCPU-hours.", "These runs were for 7 cuts of its faces together."]}}